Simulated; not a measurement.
{"step": "Mo(NH2)(HF)F2* → Mo(NH2)F2* + HF*", "face": "β-Mo₂N(001)", "about": "Part of a network of reactions for the thermal atomic layer deposition of Mo2N on itself. The slab was cut from the crystal at rev-vdW-DF2's lattice (a = 4.244, c = 7.987 Å), and is 10.3 Å thick, with its lowest 67% of atoms held and Mo and N outermost. In rev-vdW-DF2 it had the lowest surface energy of 12 endings with the film's own formula, of 8 low-index faces that aren't polar, each in its smallest cell. In rev-vdW-DF2's tests of this slab with Cl, CO and an adatom, a finer k-mesh than the energies' moved an energy of adsorption by up to 0.03 eV (1.3%), a wider cell (where the site was the same) by 0.01 eV (0.4%), and more held layers by 0.01 eV (0.6%), where the percentages are of those energies' mean size. In rev-vdW-DF2 3.5% of the bulk crystal's phonon modes are imaginary, down to 125i cm⁻¹, so it may distort, though this slab didn't. By that functional's static energies this ending would take up more N wherever the film is stable, so a lone fragment here binds to a face that would probably be partly covered. Vibrations are taken on a rigid slab, so by the reduced mass the stretch of a bond to one of its N, other than H's, can be a quarter or more too low. The film is taken to be this form of the crystal, though it may grow in another, or be amorphous.", "method": "Plane-wave PAW DFT in our DFT code. rev-vdW-DF2 made the structures and vibrations, from starts that learned potentials proposed, and r²SCAN+rVV10, optB88-vdW and RPBE are single points on those structures. optB88-vdW is close kin to rev-vdW-DF2, so their agreement shows little, and RPBE has no dispersion, so it binds large fragments too weakly. A star marks what is adsorbed. Each fragment is alone in its cell on a clean face, where a film that grows is crowded and rough. Energies are electronic, with no zero-point energy unless they say so. The slab is Mo72N36, with its lowest 72 atoms held, in a cell of 1.08 nm² by 27.5 Å, with a dipole correction. Its k-mesh is 2×2 shifted for structures and 3×3 shifted for energies, which are extrapolated from a Gaussian smearing of 0.2 eV. Each energy had a search for lower electronic states. rev-vdW-DF2's also tested for a magnet, and the other methods have spin only where it found one. Wavenumbers are with the slab held still, so by the reduced mass the stretch of a bond to one of its atoms is too low, by up to about half where that atom is much the lighter. Reactants and products are each at their lowest found, and apart, from runs that aren't among those timed here. Atoms count as bonded within 1.22 times the sum of their covalent radii plus 0.1 Å, and hollows of different stacking aren't told apart.", "search": "The learned potential PET-MAD began 18 scans and 40 guesses with the bonds half made, and refined the lowest, which it also tried at 24 other places. Another learned potential climbed from 32 copies of the lowest tops. DFT tried 3 of the lowest paths, and a lower one may exist. Moves between sites and conformers are taken to be faster than the step. One calculator jumped between all these structures, which is the likely cause of any warning on its trajectory's energy.", "known_errors": ["Against 15 barriers of small molecules on Ru, Rh, Ir and NiAl, derived from measurements (three are those of functionals that match molecular beams, one of them RPBE), the mean absolute error was 0.41 eV (46% of the mean size) in rev-vdW-DF2, 0.50 (55%) in r²SCAN+rVV10, 0.35 (39%) in optB88-vdW and 0.16 (18%) in RPBE. On average rev-vdW-DF2 put the 7 from the gas 0.56 eV (77%) too low, the 5 splittings on the surface 0.29 eV (31%) too low and the 3 recombinations 0.28 eV (22%) too high. In rev-vdW-DF2, 29 differences between them of over 0.2 eV (0.87 on average) were 58% off, and 86% had the right sign. So rev-vdW-DF2 missed our pass mark (0.2 eV and 25%, with differences under 50% off and 85% right in sign). RPBE met it. Trends between faces are barely tested. No measured case had a halogen, a precursor or a large ligand, or was on Mo or a silicide.", "In all 26 whole reactions that were checked against tabulated enthalpies (of metal halides, carbonyls and RuO₄), all four methods put the way from the gaseous precursor to the film too far uphill, by a mean 1.6 to 1.9 eV a molecule (47% to 57% of the mean size). Their spread doesn't show this error, and how it's shared among the steps is unknown.", "A random 162 steps were searched again on PET-MAD alone, about three times as hard and from another seed. In rev-vdW-DF2 its top was over 0.1 eV lower (about 14% of a typical barrier) in 24, and that much higher in 11. Only 10 of the lower ones were converged saddles that lead to the products, and those were at most 0.5 eV lower.", "As a test of the program alone, VASP made r²SCAN+rVV10 single points on the same structures for 1099 steps of smaller fragments without spin. Its barriers differed from our DFT code's by a mean 0.004 eV (0.6% of their mean size), and by at most 0.03."], "outcome": "The top is a saddle that was converged on DFT's forces, with a negative curvature along its mode. DFT relaxations from its two sides gave the structures before and after it. Those could stop at 0.05 eV/Å, so either may be a shelf and no true minimum.", "top_above_the_reactants_eV": {"rev-vdW-DF2": 0.18, "r²SCAN+rVV10": 0.26, "optB88-vdW": 0.16, "RPBE": 0.06, "range": "0.20 eV, 121% of their mean size (0.10 eV without RPBE)"}, "reaction_energy_eV": {"rev-vdW-DF2": -0.16, "r²SCAN+rVV10": -0.11, "optB88-vdW": -0.06, "RPBE": -0.14, "range": "0.10 eV, 85% of their mean size (0.10 eV without RPBE)", "signs": "agree"}, "rates": {"about": "By transition-state theory, at kT/h over the highest in free energy of the top and the two sides, with no tunnelling, diffusion or count of equivalent paths. Where two fragments meet, a constant is per site, and is to be multiplied by both coverages. The adsorbate's atoms vibrate harmonically on a rigid slab, with imaginary modes and those under 50 cm⁻¹ raised to that, which understates the entropy of what is loosely bound.", "°C": [200, 300, 400], "forward": {"rev-vdW-DF2_zero_point_change_to_the_top_eV": -0.01, "rev-vdW-DF2_prefactor_over_the_top_at_300_°C_per_s": "4.2e+12", "log10_rate_constant_per_s": {"rev-vdW-DF2": [10.8, 11.1, 11.4], "r²SCAN+rVV10": [9.9, 10.4, 10.7], "optB88-vdW": [11.0, 11.3, 11.5], "RPBE": [12.0, 12.1, 12.2], "range": [2.1, 1.7, 1.5], "range_without_RPBE": [1.1, 0.9, 0.8]}}, "backward": {"rev-vdW-DF2_zero_point_change_to_the_top_eV": 0.04, "rev-vdW-DF2_prefactor_over_the_top_at_300_°C_per_s": "2.6e+12", "log10_rate_constant_per_s": {"rev-vdW-DF2": [8.3, 9.1, 9.6], "r²SCAN+rVV10": [8.0, 8.8, 9.3], "optB88-vdW": [9.6, 10.1, 10.4], "RPBE": [9.8, 10.3, 10.6], "range": [1.8, 1.5, 1.3], "range_without_RPBE": [1.6, 1.3, 1.1]}}}, "in_rev-vdW-DF2": {"apart": {"Mo(NH2)(HF)F2*": "Mo to 4 Mo; F to 1 Mo (×2); N to 1 Mo", "Mo(NH2)F2*": "Mo to 4 Mo; F to 1 Mo; N to 1 Mo", "HF*": "F to 1 Mo"}, "along_the_path": {"before": {"eV_against_the_top_on_the_structures_mesh": -0.18, "parting_Mo1–F2_Å": 2.38, "bonded": "Mo to 4 Mo; F to 1 Mo (×2); N to 1 Mo"}, "top": {"eV_against_the_top_on_the_structures_mesh": 0.0, "parting_Mo1–F2_Å": 3.3, "bonded": "Mo to 4 Mo; F to 1 Mo (×2); N to 1 Mo"}, "after": {"eV_against_the_top_on_the_structures_mesh": -0.4, "parting_Mo1–F2_Å": 4.25, "bonded": "Mo to 4 Mo; F to 1 Mo (×3); N to 1 Mo"}}, "at_the_top": {"bonds_to_the_slab_Å": {"Mo1–Mo(s)": [2.32, 2.77, 2.78, 2.96], "F4–Mo(s)": [2.15], "F5–Mo(s)": [2.05], "N6–Mo(s)": [2.15]}, "own_bonds_Å": {"F2–H3": 0.95, "Mo1–F4": 2.08, "Mo1–F5": 2.34, "Mo1–N6": 2.08, "N6–H7": 1.03, "N6–H8": 1.03}, "bader_charge_e": -0.99, "bader_charges_e": {"Mo1": 0.92, "F2": -0.75, "H3": 0.71, "F4": -0.72, "F5": -0.7, "N6": -1.18, "H7": 0.36, "H8": 0.37}, "work_function_eV": {"clean": 4.15, "with_it": 4.47}, "d_band_centre_of_the_bonded_atoms_when_clean_eV": -0.3, "largest_move_of_a_slab_atom_Å": 0.3, "wavenumbers_cm-1": "44i 33 103 117 127 176 176 198 211 235 313 388 399 427 538 542 638 653 715 735 1479 3323 3410 3580", "structure_Å": "Mo1 0.00 0.00 1.55; F2 2.60 -0.09 3.57; H3 2.35 -0.78 2.96; F4 1.31 -1.58 1.90; F5 -1.68 -1.60 1.84; N6 -1.56 1.32 1.93; H7 -1.35 2.25 2.31; H8 -2.34 0.90 2.44; Mo(s) 1.15 1.19 -0.08; Mo(s) -1.71 -1.66 -0.21; Mo(s) 1.24 -1.72 -0.25; Mo(s) -1.72 1.26 -0.21"}}, "run_times": ["a search for a fragment's poses with the learned potential PET-MAD (116 atoms): 1,751 s on 16 vCPUs (Intel Xeon).", "a search for a step's saddles with the learned potential PET-MAD (116 atoms): 1,091 s on 16 vCPUs (Intel Xeon).", "rev-vdW-DF2 search for a saddle and its ends in our DFT code, with the learned potential PET-MAD choosing the steps, 2 runs (116 atoms): 691 to 1,999 s each on 16 vCPUs (AMD EPYC, Intel Xeon).", "rev-vdW-DF2 relaxation of a slab in our DFT code (108 atoms): 56 s on 16 vCPUs (AMD EPYC).", "rev-vdW-DF2 single point on a slab in our DFT code, with a search for lower electronic states, 3 runs (108 to 116 atoms): 31 to 1,487 s each on 16 vCPUs (AMD EPYC, Intel Xeon).", "r²SCAN+rVV10 single point on a slab in our DFT code, with a search for lower electronic states, 2 runs (108 to 116 atoms): 227 to 335 s each on 16 vCPUs (AMD EPYC, Intel Xeon).", "optB88-vdW single point on a slab in our DFT code, with a search for lower electronic states, 2 runs (108 to 116 atoms): 95 to 128 s each on 16 vCPUs (Intel Xeon).", "RPBE single point on a slab in our DFT code, with a search for lower electronic states, 2 runs (108 to 116 atoms): 122 to 218 s each on 16 vCPUs (Intel Xeon).", "searches for saddles and their ends with a learned potential, and not DFT (116 atoms): 41 s on one shared H100.", "rev-vdW-DF2 force constants of an adsorbate by finite differences in our DFT code, 2 runs (116 atoms): 530 to 635 s each on 16 vCPUs (AMD EPYC)."]}